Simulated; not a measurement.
{"formula": "LaCoRhP2", "space_group": "I-4m2", "property": "Bader charges", "method": {"name": "r²SCAN, with Bader's analysis of the density", "program": "our DFT code", "known_error": "In our tests on over 100 crystals, our DFT code's and VASP's mean charges of an element differed by 0.01 e in the median, and by about 0.3 e at most, in perchlorates, where our DFT code's match a calculation with all the electrons."}, "notes": ["A Bader charge is not an oxidation state: in a salt it's usually smaller, and in an alloy it also counts how the atoms share the space.", "Our own script averages the atoms' charges, and gives any maximum of the density on a bond between two like atoms of a non-metal or metalloid to those atoms.", "Electrons between the atoms, as in an electride, count as an atom's unless the density has a maximum there.", "The remaining notes are on the crystal's structure and ground state.", "r²SCAN puts the magnetic metals Cr, Fe and Co too low in energy beside many of their compounds, so one that has been made can seem unstable, most of all where that element is among its competing phases.", "r²SCAN can give a metal moments that are too large, or that the real one lacks, and can choose the wrong order."], "values": {"mean_charges_e": {"La": 1.57, "Co": 0.24, "Rh": -0.38, "P": -0.71}, "mean_basin_volumes_Å3": {"La": 21.4, "Co": 11.6, "Rh": 16.4, "P": 18.1}}, "structure": {"cell": {"a": 3.907, "c": 11.217}, "sites": [["La", "2a", 0, 0, 0], ["Co", "2c", 0, 0.5, 0.25], ["Rh", "2d", 0, 0.5, 0.75], ["P", "4e", 0, 0, 0.357]], "relaxed_in": "r²SCAN", "starting_structure": "a calculated one from the Alexandria database"}, "ground_state": {"method": "r²SCAN", "program": "our DFT code", "energy_above_hull_meV_per_atom": 43, "magnetic_order": "antiferromagnetic"}, "run_times": {"this_property": ["Our DFT code, r²SCAN single point with Bader charges (10 atoms, 640 k-points, spin-polarised): 65 s on 16 vCPUs (AMD EPYC)."]}}